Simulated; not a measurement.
{"formula": "RbYNiCl6", "space_group": "P312", "property": "relaxed structure and formation energy", "method": {"name": "r²SCAN+U+rVV10 (U = 2.4 eV on Ni)", "program": "dft", "known_error": "On oxides and halides with a U in our tests, it missed measured formation enthalpies by 0.03 eV per atom and volumes by 2% on average. Its competing phases and elements may have used any of our builds. Put on one zero, their energies agreed within 0.13 meV per atom in nine of ten, but about one magnetic run in fifty ended in another state."}, "notes": ["A learned potential took the relaxation's first steps, and DFT finished it. No distortion of lower symmetry was looked for, except any that an order of spins or orbitals brings, so the crystal may be unstable against one.", "The hull is built from a list of measured and predicted phases of these elements, in the same method. Most of those were relaxed by a learned potential and then loosely by DFT, which in a few left the potential's cell as it was.", "The energies of the metals with a U, and of O₂, F₂ and Cl₂, each have a shift that is fitted to measured formation enthalpies.", "The formation energy is relative to bcc Rb, hcp Y (ferromagnetic in r²SCAN+rVV10, unlike the real metal; the moments lower that metal by about 40 meV per Y atom), Ni's fitted energy and Cl₂'s fitted energy.", "Our list of phases has no other structure of this formula, so none was compared.", "In our tests on five chlorides and bromides, the gap in r²SCAN with a U was up to 1.5 eV too narrow.", "r²SCAN+U+rVV10 can choose the wrong magnetic order, or give one to a crystal that really has none."], "caution": "Some of these results are doubtful; see the notes after them.", "structure": {"cell": {"a": 6.553, "c": 7.191}, "sites": [["Rb", "1a", 0, 0, 0], ["Y", "1d", "1/3", "2/3", 0.5], ["Ni", "1f", "2/3", "1/3", 0.5], ["Cl", "6l", 0.3786, 0.0241, 0.3004]], "relaxed_in": "r²SCAN+U+rVV10 (U = 2.4 eV on Ni)", "before_relaxation": {"source": "a calculated one from the Alexandria database", "space_group": "P312", "cell": {"a": 6.63, "c": 7.389}, "sites": [["Rb", "1a", 0, 0, 0], ["Y", "1d", "1/3", "2/3", 0.5], ["Ni", "1f", "2/3", "1/3", 0.5], ["Cl", "6l", 0.3835, 0.0251, 0.3048]]}}, "values": {"formation_energy_eV_per_atom": -1.999, "energy_above_hull_meV_per_atom": 50, "band_gap_eV": 3.61, "gap_is_direct": false, "least_direct_gap_eV": 3.91, "density_g_per_cm3": 2.77, "volume_Å3_per_atom": 29.72, "magnetic_order": "ferromagnetic", "kind_of_order_is_decided_in_this_method": false, "net_moment_μB_per_formula_unit": 2.0, "dimensions_of_bonding": 3, "is_polar": false, "nearest_neighbours_Å": {"Ni–Cl": 2.43, "Y–Cl": 2.63, "Rb–Cl": 3.23}, "neighbours": {"Rb": "6 Cl at 3.23 Å [RbCl₆ octahedron, angles 80 to 103°]", "Y": "6 Cl at 2.63 Å [YCl₆ octahedron, angles 79 to 95°]", "Ni": "6 Cl at 2.43 Å [NiCl₆ octahedron, angles 88 to 95°]", "Cl": "1 Ni at 2.43 Å, 1 Y at 2.63 Å and 1 Rb at 3.23 Å"}, "shortest_distances_of_other_pairs_Å": {"Y–Ni": 3.78}, "lowest_mixture_of_other_formulas": [{"formula": "RbY2Cl7", "space_group": "Pnma", "share_of_atoms": 0.37, "formation_energy_eV_per_atom": -2.593, "structure_is_from": "the Materials Project"}, {"formula": "NiCl2", "space_group": "R-3m", "share_of_atoms": 0.333, "formation_energy_eV_per_atom": -1.039, "structure_is_from": "the Materials Project"}, {"formula": "Rb2YCl5", "space_group": "Pnma", "share_of_atoms": 0.296, "formation_energy_eV_per_atom": -2.505, "structure_is_from": "Alexandria"}], "energy_above_that_mixture_meV_per_atom": 50}, "notes_on_the_results": {"notes": ["The lowest orders that were compared lie within 1 meV per magnetic atom of each other, so in this method the crystal would order only below about 10 K, if at all, unless other pairs of spins couple more strongly.", "Through its 6 Cl, Y shares edges with 3 Ni. Through its 6 Cl, Ni shares edges with 3 Y. That count leaves out Rb.", "The magnetic order is undecided, since the lowest states are too close to rank with confidence.", "Occupations of the d shells' natural orbitals, out of 1 for each spin, with U = 2.4 eV on Ni: Ni, majority 1.00 × 5 and minority 1.00 × 3, 0.16 × 2.", "The band gap runs from the top of the valence bands at a point near k = (0, 0, 0.17) in the majority spin to the bottom of the conduction bands at a point near k = (0.33, 0.33, 0.32) in the other. The least direct gap within one spin lies at a point near k = (0.32, 0.32, 0.06). Here k is in the reciprocal axes of the conventional cell."]}, "run_times": {"relaxation_and_ground_state": ["The learned potential PET-OMat, first guess at the structure, which DFT may not use (9 atoms): 12 s on 4 vCPUs (Intel Xeon).", "r²SCAN+U+rVV10 single point, 4 runs: from 15 s (9 atoms, 4×4×4 k-mesh, light settings) to 35 s (18 atoms, 32 k-points, spin-polarised, light settings) on 4 vCPUs (Intel Xeon), summing to 1.7 min.", "r²SCAN+U+rVV10 single point, 4 runs (spin-polarised): from 14 s (18 atoms, 32 k-points, light settings) to 36 s (18 atoms, 96 k-points) on 16 vCPUs (Intel Xeon), summing to 79 s.", "r²SCAN+U+rVV10 relaxation (9 atoms, 4×4×4 k-mesh, spin-polarised, 6 steps): 17 s on 16 vCPUs (Intel Xeon).", "r²SCAN+U+rVV10 single point with band energies, 2 runs (9 atoms, 192 k-points, spin-polarised): 23 s (bands at 56 k-points) and 24 s (bands at 36 k-points) on 16 vCPUs (Intel Xeon).", "Together these used 46 vCPU-minutes."]}}